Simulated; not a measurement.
{"formula": "TiTa2VC4", "space_group": "P2/m", "property": "magnetic moments under pressure", "method": {"name": "r²SCAN, from cells of slightly less and more volume with the shape and atoms relaxed, at 0 K", "program": "dft", "known_error": "In our tests of r²SCAN on three strongly magnetic metals, the net moment's fall with pressure was within 12% of the measured one in two of them, but three times too small in YFe₂, and in 29 crystals whose d ln m/d ln V was 1 or more, another meta-GGA found no magnetic order in half, and typically differed by a factor of two in the rest."}, "notes": ["The values leave out spin–orbit coupling.", "The remaining notes are on the crystal's structure and ground state.", "r²SCAN can give a metal moments that are too large, or that the real one lacks, and can choose the wrong order."], "values": {"log_moment_slope_with_log_volume": 7.09, "hydrostatic_bulk_modulus_GPa": 285}, "structure": {"cell": {"a": 5.318, "b": 3.1, "c": 5.357, "beta": 109.55}, "sites": [["Ti", "1a", 0, 0, 0], ["Ta", "1e", 0.5, 0.5, 0], ["Ta", "1g", 0.5, 0, 0.5], ["V", "1f", 0, 0.5, 0.5], ["C", "2m", 0.2435, 0, 0.7466], ["C", "2n", 0.2446, 0.5, 0.2498]], "relaxed_in": "r²SCAN", "starting_structure": "a calculated one from the Alexandria database"}, "ground_state": {"method": "r²SCAN", "program": "dft", "energy_above_hull_meV_per_atom": 53, "magnetic_order": "antiferromagnetic"}, "notes_on_the_results": {"notes": ["With 2% less and more volume (steps of 0.02 in ln V), and the shape and atoms relaxed, in the same magnetic order, the pressure changes by +5.94 and −5.47 GPa, which is a bulk modulus of 285 GPa. Each 1% of volume changes a by 0.34%, b by 0.34% and c by 0.32%, and the angles too.", "The integral of the spin density's size, which is 0.14 μB per atom, changes by −15.28% when squeezed and by +13.09% when stretched, so d ln m/d ln V is 7.09."]}, "run_times": {"this_property": ["r²SCAN relaxation in a fixed cell, 7 runs (16 atoms, 504 k-points, spin-polarised): from 46 s (3 steps) to 84 s (2 steps) on 16 vCPUs, summing to 7.4 min."]}}